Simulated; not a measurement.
{"formula": "Si", "space_group": "Fd-3m", "property": "the optical frequencies, with the atoms that move in each", "method": {"name": "lattice dynamics at Γ, starting from the crystal as relaxed in r²SCAN0", "program": "our DFT code", "run_in": "r²SCAN0", "as_run": ["Our DFT code calculated the vibrations at Γ by perturbation theory in r²SCAN0, for the relaxed crystal."], "in_general": "The harmonic frequencies at the zone centre of the primitive cell are calculated in the ground state's own method and magnetic order, for a metal or an insulator. They leave out the longitudinal shift, anharmonicity and the rest of the zone, so they can't show that a crystal is stable. Against 15 or more crystals' measurements, r²SCAN's and HSE06's highest frequency was typically 2 or 3% off, more if soft. Our DFT code gives the force constants, or VASP the forces on displaced atoms, from which our own scripts take them. The scripts impose the crystal's symmetry and the acoustic sum rule, and find the modes."}, "notes": ["Our DFT code calculated the vibrations at Γ by perturbation theory in r²SCAN0, for the relaxed crystal."], "structure": {"origin_choice": 2, "cell": {"a": 5.427}, "sites": [["Si", "8a", 0.125, 0.125, 0.125]], "relaxed_in": "r²SCAN0", "starting_structure": "a measured one from the Crystallography Open Database"}, "values": {"lowest_optical_vibration_at_Γ_in_cm⁻¹": 537, "highest_vibration_at_Γ_without_the_longitudinal_shift_in_cm⁻¹": 537}, "notes_on_the_results": {"notes": ["Optical vibrations at Γ in cm⁻¹: 537 (×3).", "The root mean square of all the frequencies at Γ, with the three acoustic ones as zero, is 380 cm⁻¹."]}, "run_times": {"this_calculation": ["Our DFT code, r²SCAN0 DFPT Γ-point phonons with their ground state (2 atoms, 7×7×7 k-mesh): 14 s on 16 vCPUs (Intel Xeon)."]}}